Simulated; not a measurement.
{"step": "Ru(Me-amd)(CO)* → Ru(CO)* + Me-amd*", "abbreviations": {"Me-amd": "N,N'-dimethylacetamidinate, C4H9N2"}, "face": "Ru(0001)", "about": "Part of a network of reactions for the thermal atomic layer deposition of Ru on itself. The slab was cut from the crystal at rev-vdW-DF2's lattice (a = 2.711, c = 4.276 Å), and is 6.4 Å thick, with its lowest 50% of atoms held. In rev-vdW-DF2's tests of this slab with Cl, CO and an adatom, a finer k-mesh than the energies' moved an energy of adsorption by up to 0.01 eV (0.5%), a wider cell (where the site was the same) by 0.01 eV (0.6%), and more held layers by 0.07 eV (3.3%), where the percentages are of those energies' mean size.", "method": "Plane-wave PAW DFT in our DFT code. rev-vdW-DF2 made the structures and vibrations, from starts that learned potentials proposed, and r²SCAN+rVV10, optB88-vdW and RPBE are single points on those structures. optB88-vdW is close kin to rev-vdW-DF2, so their agreement shows little, and RPBE has no dispersion, so it binds large fragments too weakly. A star marks what is adsorbed. Each fragment is alone in its cell on a clean face, where a film that grows is crowded and rough. Energies are electronic, with no zero-point energy unless they say so. The slab is Ru64, with its lowest 32 atoms held, in a cell of 1.02 nm² by 25 Å, with a dipole correction. Its k-mesh is 2×2 shifted for structures and 3×3 shifted for energies, which are extrapolated from a Gaussian smearing of 0.2 eV. Each energy had a search for lower electronic states. rev-vdW-DF2's also tested for a magnet, and the other methods have spin only where it found one. Wavenumbers are with the slab held still, so by the reduced mass the stretch of a bond to one of its atoms is too low, by up to about half where that atom is much the lighter. Reactants and products are each at their lowest found, and apart, from runs that aren't among those timed here. Atoms count as bonded within 1.22 times the sum of their covalent radii plus 0.1 Å, and hollows of different stacking aren't told apart.", "search": "The learned potential PET-MAD began 32 scans, and refined the lowest, which it also tried at 24 other places. Another learned potential climbed from 32 copies of the lowest tops. DFT tried 2 of the lowest paths, and a lower one may exist. Moves between sites and conformers are taken to be faster than the step. One calculator jumped between all these structures, which is the likely cause of any warning on its trajectory's energy.", "known_errors": ["Against 15 barriers of small molecules on Ru, Rh, Ir and NiAl, derived from measurements (three are those of functionals that match molecular beams, one of them RPBE), the mean absolute error was 0.41 eV (46% of the mean size) in rev-vdW-DF2, 0.50 (55%) in r²SCAN+rVV10, 0.35 (39%) in optB88-vdW and 0.16 (18%) in RPBE. On average rev-vdW-DF2 put the 7 from the gas 0.56 eV (77%) too low, the 5 splittings on the surface 0.29 eV (31%) too low and the 3 recombinations 0.28 eV (22%) too high. In rev-vdW-DF2, 29 differences between them of over 0.2 eV (0.87 on average) were 58% off, and 86% had the right sign. So rev-vdW-DF2 missed our pass mark (0.2 eV and 25%, with differences under 50% off and 85% right in sign). RPBE met it. Trends between faces are barely tested. No measured case had a halogen, a precursor or a large ligand, or was on Mo or a silicide.", "In all 26 whole reactions that were checked against tabulated enthalpies (of metal halides, carbonyls and RuO₄), all four methods put the way from the gaseous precursor to the film too far uphill, by a mean 1.6 to 1.9 eV a molecule (47% to 57% of the mean size). Their spread doesn't show this error, and how it's shared among the steps is unknown.", "A random 162 steps were searched again on PET-MAD alone, about three times as hard and from another seed. In rev-vdW-DF2 its top was over 0.1 eV lower (about 14% of a typical barrier) in 24, and that much higher in 11. Only 10 of the lower ones were converged saddles that lead to the products, and those were at most 0.5 eV lower.", "As a test of the program alone, VASP made r²SCAN+rVV10 single points on the same structures for 1099 steps of smaller fragments without spin. Its barriers differed from our DFT code's by a mean 0.004 eV (0.6% of their mean size), and by at most 0.03."], "outcome": "The top is a saddle that was converged on DFT's forces, with a negative curvature along its mode. DFT relaxations from its two sides gave the structures before and after it. Those could stop at 0.05 eV/Å, so either may be a shelf and no true minimum.", "top_above_the_reactants_eV": {"rev-vdW-DF2": 0.49, "r²SCAN+rVV10": 0.5, "optB88-vdW": 0.5, "RPBE": 0.44, "range": "0.06 eV, 12% of their mean size (0.01 eV without RPBE)"}, "reaction_energy_eV": {"rev-vdW-DF2": 0.25, "r²SCAN+rVV10": 0.22, "optB88-vdW": 0.31, "RPBE": 0.23, "range": "0.09 eV, 36% of their mean size (0.09 eV without RPBE)", "signs": "agree"}, "rates": {"about": "By transition-state theory, at kT/h over the highest in free energy of the top and the two sides, with no tunnelling, diffusion or count of equivalent paths. Where two fragments meet, a constant is per site, and is to be multiplied by both coverages. The adsorbate's atoms vibrate harmonically on a rigid slab, with imaginary modes and those under 50 cm⁻¹ raised to that, which understates the entropy of what is loosely bound.", "°C": [200, 300, 400], "forward": {"rev-vdW-DF2_zero_point_change_to_the_top_eV": -0.02, "rev-vdW-DF2_prefactor_over_the_top_at_300_°C_per_s": "1.1e+13", "log10_rate_constant_per_s": {"rev-vdW-DF2": [8.0, 8.9, 9.6], "r²SCAN+rVV10": [7.9, 8.8, 9.4], "optB88-vdW": [8.0, 8.9, 9.5], "RPBE": [8.6, 9.4, 9.9], "range": [0.7, 0.6, 0.5], "range_without_RPBE": [0.1, 0.1, 0.2]}}, "backward": {"rev-vdW-DF2_zero_point_change_to_the_top_eV": 0.0, "rev-vdW-DF2_prefactor_over_the_top_at_300_°C_per_s": "4.8e+12", "log10_rate_constant_per_s": {"rev-vdW-DF2": [10.2, 10.6, 10.9], "r²SCAN+rVV10": [9.7, 10.2, 10.6], "optB88-vdW": [10.7, 11.1, 11.3], "RPBE": [10.5, 10.9, 11.2], "range": [1.0, 0.9, 0.7], "range_without_RPBE": [1.0, 0.9, 0.7]}}}, "in_rev-vdW-DF2": {"apart": {"Ru(Me-amd)(CO)*": "Ru to 3 Ru; N to 1 Ru (×2); C to 1 Ru", "Ru(CO)*": "Ru to 3 Ru; C to 1 Ru", "Me-amd*": "N to 2 Ru; N to 1 Ru"}, "along_the_path": {"before": {"eV_against_the_top_on_the_structures_mesh": -0.51, "parting_Ru1–N12_Å": 2.23, "bonded": "Ru to 3 Ru; N to 1 Ru (×2); C to 1 Ru"}, "top": {"eV_against_the_top_on_the_structures_mesh": 0.0, "parting_Ru1–N12_Å": 3.6, "bonded": "Ru to 3 Ru; N to 1 Ru (×2); C to 1 Ru"}, "after": {"eV_against_the_top_on_the_structures_mesh": -0.17, "parting_Ru1–N12_Å": 4.2, "bonded": "Ru to 3 Ru; N to 1 Ru; N to 2 Ru; C to 1 Ru"}}, "at_the_top": {"bonds_to_the_slab_Å": {"Ru1–Ru(s)": [2.39, 2.4, 2.58], "N6–Ru(s)": [2.08], "N12–Ru(s)": [2.12], "C17–Ru(s)": [1.99]}, "own_bonds_Å": {"C2–N6": 1.46, "N6–C7": 1.33, "C7–C8": 1.51, "C7–N12": 1.35, "N12–C13": 1.47, "Ru1–C17": 2.02, "C17–O18": 1.2}, "bader_charge_e": -0.71, "bader_charges_e": {"Ru1": 0.12, "C2": 0.32, "N6": -1.1, "C7": 1.0, "C8": 0.01, "N12": -1.08, "C13": 0.3, "C17": 0.67, "O18": -1.11}, "work_function_eV": {"clean": 5.3, "with_it": 4.07}, "d_band_centre_of_the_bonded_atoms_when_clean_eV": -1.46, "largest_move_of_a_slab_atom_Å": 0.14, "wavenumbers_cm-1": "87i 28 49 61 90 99 105 116 161 187 192 201 229 243 249 274 364 383 403 437 445 519 530 613 808 953 999 1015 1063 1076 1088 1118 1129 1334 1355 1367 1390 1406 1416 1418 1428 1434 1456 1477 1719 2865 2876 2926 2932 2950 2959 2964 3020 3078", "structure_Å": "Ru1 0.00 0.00 1.86; C2 -0.44 4.79 2.89; H3 -0.03 4.33 3.80; H4 0.42 5.11 2.27; H5 -1.01 5.70 3.15; N6 -1.25 3.85 2.11; C7 -2.18 3.13 2.74; C8 -2.51 3.39 4.19; H9 -2.12 4.36 4.52; H10 -2.10 2.60 4.84; H11 -3.60 3.40 4.34; N12 -2.86 2.17 2.07; C13 -3.86 1.42 2.84; H14 -4.71 2.06 3.16; H15 -3.42 0.94 3.73; H16 -4.27 0.62 2.22; C17 1.69 -1.07 2.10; O18 2.20 -1.44 3.12; Ru(s) -1.23 -0.96 0.05; Ru(s) 1.65 -0.93 0.11; Ru(s) 0.26 1.55 0.05; Ru(s) -1.10 3.81 0.04; Ru(s) -2.51 1.51 0.09"}}, "run_times": ["a search for a fragment's poses with the learned potential PET-MAD (82 atoms): 706 s on 16 vCPUs (AMD EPYC).", "a search for a step's saddles with the learned potential PET-MAD (82 atoms): 1,099 s on 16 vCPUs (AMD EPYC).", "rev-vdW-DF2 search for a saddle and its ends in our DFT code, with the learned potential PET-MAD choosing the steps (82 atoms): 779 s on 16 vCPUs (AMD EPYC).", "rev-vdW-DF2 relaxation of a slab in our DFT code (64 atoms): 29 s on 16 vCPUs (AMD EPYC).", "rev-vdW-DF2 single point on a slab in our DFT code, with a search for lower electronic states, 3 runs (64 to 82 atoms): 18 to 377 s each on 16 vCPUs (AMD EPYC).", "r²SCAN+rVV10 single point on a slab in our DFT code, with a search for lower electronic states, 2 runs (64 to 82 atoms): 115 to 203 s each on 16 vCPUs (AMD EPYC).", "optB88-vdW single point on a slab in our DFT code, with a search for lower electronic states, 2 runs (64 to 82 atoms): 35 to 76 s each on 16 vCPUs (AMD EPYC).", "RPBE single point on a slab in our DFT code, with a search for lower electronic states, 2 runs (64 to 82 atoms): 31 to 55 s each on 16 vCPUs (AMD EPYC).", "searches for saddles and their ends with a learned potential, and not DFT (82 atoms): 15 s on one shared H100.", "rev-vdW-DF2 force constants of an adsorbate by finite differences in our DFT code, 3 runs (82 atoms): 722 to 891 s each on 16 vCPUs (AMD EPYC)."]}